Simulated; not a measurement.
{"formula": "Ba2Pb2YCu3O8", "space_group": "P222_1", "property": "magnetic ordering temperature, exchange couplings and magnons", "method": {"name": "r²SCAN linear response, with a classical Monte Carlo", "program": "The DFT code and UppASD 6.0.2"}, "notes": ["These values belong to the calculated collinear order, which may well not be the real one, and another order would have others.", "The spins are turned slightly, with all the electrons free to relax, and the energy is mapped on E = −Σ J e·e over pairs of unit vectors, so a positive J favours parallel spins.", "The magnons are from linear spin-wave theory without anisotropy.", "The response leaves out the U with which the crystal was relaxed.", "The Curie–Weiss temperature is much rougher than an ordering temperature, and can have the wrong sign where couplings compete.", "A coupling's neighbours are the number of such pairs that an atom of its first site has, on average.", "With the same couplings, quantum spins S would have mean-field and Curie–Weiss temperatures (S + 1)/S times as large as these classical ones.", "An element's sites are numbered as they come in the structure.", "The values leave out spin–orbit coupling.", "The remaining notes are on the crystal's structure and ground state.", "In our tests on ten oxides and oxychlorides of divalent Cu, the gap in r²SCAN with a U missed measured ones by 0.4 eV on average, and was from 1.0 too narrow to 0.4 too wide.", "r²SCAN+U can choose the wrong magnetic order, or give one to a crystal that really has none.", "Where Cu is beyond divalent, the gap and the moments can be false: r²SCAN with a U gave both to LaCuO₃, whose films are paramagnetic metals (Wang et al., arXiv:2504.07369, 2025)."], "caution": "Some of these results are doubtful; see the notes after them.", "values": {"neel_temperature_K": 222, "mean_field_temperature_K": 383, "curie_weiss_temperature_K": -338, "model_keeps_the_order": true, "magnon_bandwidth_meV": 425, "fastest_magnon_speed_km_per_s": 140, "slowest_magnon_speed_km_per_s": 1.1, "mean_spins_with_what_they_induce_μB": {"Cu2": 0.64}, "chief_couplings": [{"pair": "Cu2–Cu2", "distance_Å": 3.26, "neighbours": 1, "spins": "opposed", "J_meV": -2.7}, {"pair": "Cu2–Cu2", "distance_Å": 3.87, "neighbours": 4, "spins": "opposed", "J_meV": -19.9}, {"pair": "Cu2–Cu2", "distance_Å": 5.06, "neighbours": 4, "spins": "parallel", "J_meV": 0.5}, {"pair": "Cu2–Cu2", "distance_Å": 5.45, "neighbours": 2, "spins": "parallel", "J_meV": 4.8}, {"pair": "Cu2–Cu2", "distance_Å": 5.5, "neighbours": 2, "spins": "parallel", "J_meV": 5.5}, {"pair": "Cu2–Cu2", "distance_Å": 7.74, "neighbours": 4, "spins": "parallel", "J_meV": -5.0}, {"pair": "Cu2–Cu2", "distance_Å": 11.0, "neighbours": 2, "spins": "parallel", "J_meV": 1.7}]}, "structure": {"cell": {"a": 5.448, "b": 16.372, "c": 5.5}, "sites": [["Ba", "4e", 0.2508, 0.2219, 0.0006], ["Pb", "4e", 0.2369, 0.3885, 0.4862], ["Y", "2a", 0.25, 0, 0], ["Cu", "2b", 0.233, 0.5, 0], ["Cu", "4e", 0.2499, 0.0997, 0.5001], ["O", "2c", 0, 0.0872, 0.25], ["O", "2c", 0, 0.9131, 0.25], ["O", "2d", 0.5, 0.0873, 0.25], ["O", "2d", 0.5, 0.9132, 0.25], ["O", "4e", 0.2168, 0.3889, 0.0672], ["O", "4e", 0.2484, 0.2555, 0.5023]], "relaxed_in": "r²SCAN+U (U = 3 eV on Cu)", "starting_structure": "a calculated one from the Materials Project"}, "ground_state": {"method": "r²SCAN+U", "program": "dft", "energy_above_hull_meV_per_atom": 0, "magnetic_order": "antiferromagnetic"}, "notes_on_the_results": {"notes": ["In this calculation it is an insulator.", "All of one atom's couplings add up to: Cu2 +99.1 meV. In such a sum each counts as positive where it favours this order. The model fades them out between 7 and 14 Å, and each sum is of the faded ones, though the chief couplings are given whole. In the model, parallel spins lie 93 meV per spin above this order, with the structure held.", "In the model this order is stable against every small turn, so no spiral, canting or other order lies lower.", "In one direction its order has next to no stiffness, since its layers or chains are hardly coupled or since couplings cancel, and a lone layer or chain of such spins never quite orders. So the Monte Carlo's figure is only an estimate: the temperature at which the order spreads across the finite sample that was simulated, or across one of its layers. Whether and where the real crystal orders would depend on its anisotropy and on quantum fluctuations, which are left out.", "The response is on a k-mesh of 72 points, with a smearing of 0.05 eV.", "On Cu, r²SCAN's magnons are probably too high, as Sr₂CuO₂Cl₂'s are by nearly half."]}, "run_times": {"this_property": ["r²SCAN single point (32 atoms, 32 k-points, spin-polarised, light settings): 56 s on 16 vCPUs (AMD EPYC).", "r²SCAN single point with exchange couplings (32 atoms, 72 k-points, spin-polarised): 17 min on 16 vCPUs (Intel Xeon).", "UppASD, classical Heisenberg Monte Carlo temperature scan with the model's ground state and spin waves (4 spins and 164 couplings per cell, supercells of some thousands of spins): 4.5 min on 2 vCPUs (AMD EPYC).", "Together these used 5.0 vCPU-hours."]}}